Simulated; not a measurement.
{"formula": "Sn6TeSe2S3", "space_group": "C2/m", "property": "Bader charges", "method": {"name": "r²SCAN+rVV10, with Bader's analysis of the density", "program": "our DFT code", "known_error": "In our tests on over 100 crystals, our DFT code's and VASP's mean charges of an element differed by 0.01 e in the median, and by about 0.3 e at most, in perchlorates, where our DFT code's match a calculation with all the electrons."}, "notes": ["Sites are numbered by element in the order of the structure's list, and are given only where an element's atoms differ by 0.05 e or more.", "A Bader charge is not an oxidation state: in a salt it's usually smaller, and in an alloy it also counts how the atoms share the space.", "Our own script averages the atoms' charges, and gives any maximum of the density on a bond between two like atoms of a non-metal or metalloid to those atoms.", "Electrons between the atoms, as in an electride, count as an atom's unless the density has a maximum there.", "The values leave out spin–orbit coupling."], "caution": "The crystal's structure or ground state is in some doubt; see the notes after the results.", "structure": {"cell": {"a": 18.108, "b": 4.148, "c": 8.672, "beta": 99.57}, "sites": [["Sn", "4i", 0.1618, 0, 0.5805], ["Sn", "4i", 0.1778, 0, 0.0723], ["Sn", "4i", 0.5019, 0, 0.2712], ["Te", "2a", 0, 0, 0], ["Se", "4i", 0.3236, 0, 0.7163], ["S", "2c", 0, 0, 0.5], ["S", "4i", 0.3522, 0, 0.228]], "relaxed_in": "r²SCAN+rVV10", "starting_structure": "a calculated one from the Alexandria database"}, "values": {"mean_charges_e": {"Sn": 0.93, "Te": -0.7, "Se": -0.89, "S": -1.04}, "charges_of_unlike_sites_e": {"Sn1": 1.0, "Sn2": 0.86, "Sn3": 0.94}, "mean_basin_volumes_Å3": {"Sn": 23.9, "Te": 36.5, "Se": 30.7, "S": 26.6}}, "ground_state": {"method": "r²SCAN+rVV10", "program": "our DFT code", "energy_above_hull_meV_per_atom": 65, "magnetic_order": "none"}, "notes_on_the_results": {"notes": ["The remaining notes are on the crystal's structure and ground state.", "The ground state's bands, in r²SCAN+rVV10, touch or overlap only slightly, and that functional can close a real gap."]}, "run_times": {"this_property": ["Our DFT code, r²SCAN+rVV10 single point with Bader charges (12 atoms, 288 k-points): 14 s on 16 vCPUs (AMD EPYC)."]}}